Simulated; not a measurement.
{"formula": "C26H40P2", "space_group": "P-1", "property": "effective masses", "method": {"name": "r²SCAN+rVV10 without spin–orbit coupling or phonons, as the bare bands' conductivity masses, averaged over each edge's carriers at 300 K", "program": "The DFT code and BoltzTraP2 26.3.1"}, "notes": ["A carrier's mass is the harmonic mean over directions.", "The distance to the next band is the least at one k-point, among the states within 0.1 eV of the edge.", "Values are capped at 50 mₑ. A heavier mass is only rough, and the interpolation's noise can make it far too light.", "Coordinates of k are in the reciprocal axes of the conventional cell.", "The remaining notes are on the crystal's structure and ground state.", "In a crystal of molecules, the gap in r²SCAN+rVV10 was typically 35 to 45% narrower than by G₀W₀ in our tests."], "structure": {"cell": {"a": 6.923, "b": 7.146, "c": 12.605, "alpha": 89.74, "beta": 77.59, "gamma": 73.47}, "sites": [["C", "2i", 0.0149, 0.1997, 0.1021], ["C", "2i", 0.0376, 0.7532, 0.7865], ["C", "2i", 0.1081, 0.6939, 0.9638], ["C", "2i", 0.1643, 0.7901, 0.4545], ["C", "2i", 0.2131, 0.6011, 0.7425], ["C", "2i", 0.2789, 0.4358, 0.3893], ["C", "2i", 0.2864, 0.5422, 0.9204], ["C", "2i", 0.3323, 0.1156, 0.6612], ["C", "2i", 0.3414, 0.4946, 0.8075], ["C", "2i", 0.3425, 0.6232, 0.3915], ["C", "2i", 0.4229, 0.0101, 0.8389], ["C", "2i", 0.4202, 0.4455, 0.9961], ["C", "2i", 0.495, 0.0874, 0.7289], ["H", "2i", 0.0567, 0.1636, 0.2659], ["H", "2i", 0.0391, 0.8324, 0.4111], ["H", "2i", 0.0687, 0.7292, 0.051], ["H", "2i", 0.1006, 0.7461, 0.5346], ["H", "2i", 0.1496, 0.0791, 0.0671], ["H", "2i", 0.1533, 0.4553, 0.3466], ["H", "2i", 0.1895, 0.2259, 0.7009], ["H", "2i", 0.2125, 0.9193, 0.4673], ["H", "2i", 0.2239, 0.3969, 0.4722], ["H", "2i", 0.2524, 0.5665, 0.6554], ["H", "2i", 0.2849, 0.1166, 0.8863], ["H", "2i", 0.2939, -0.0213, 0.653], ["H", "2i", 0.3239, 0.4462, 0.0773], ["H", "2i", 0.383, 0.8752, 0.8279], ["H", "2i", 0.3846, 0.1594, 0.5794], ["H", "2i", 0.3633, 0.0212, 0.3144], ["H", "2i", 0.4073, 0.3132, 0.348], ["H", "2i", 0.4724, 0.5986, 0.4317], ["H", "2i", 0.4582, 0.0207, 0.1136], ["H", "2i", 0.5028, 0.2932, 0.9692], ["P", "2i", 0.4146, 0.6954, 0.2499]], "relaxed_in": "r²SCAN+rVV10", "starting_structure": "a measured one from the Crystallography Open Database"}, "values": {"electron_mass_mₑ": 4.2, "electron_masses_by_direction_mₑ": {"at 4° from a": 2.3, "at 5° from the normal to the ac plane": 3.9, "normal to the ab plane": "over 50"}, "electron_density_of_states_mass_mₑ": 4.1, "effective_density_of_conduction_states_at_300_K_per_cm3": 2.1e+20, "conduction_bottom_at": "zone-boundary point k = (0, 0.5, −0.5)", "distance_to_the_next_conduction_band_eV": 0.03, "hole_mass_mₑ": 10, "hole_masses_by_direction_mₑ": {"at 4° from [1−10]": 4.8, "at 11° from the normal to the ab plane": 14, "at 11° from [110]": "over 50"}, "hole_density_of_states_mass_mₑ": 9.1, "effective_density_of_valence_states_at_300_K_per_cm3": 6.8e+20, "valence_top_at": "zone-boundary point k = (0, 0.5, 0)", "distance_to_the_next_valence_band_eV": 0.05}, "ground_state": {"method": "r²SCAN+rVV10", "program": "dft", "energy_above_hull_meV_per_atom": 87, "magnetic_order": "none"}, "notes_on_the_results": {"notes": ["The conduction band comes within 0.02 eV of its bottom at the zone-boundary point k = (0, 0.5, 0) too.", "Electrons, whose edge lies at the zone-boundary point k = (0, 0.5, −0.5): 2.27 mₑ at 4° from a, 3.93 at 5° from the normal to the ac plane and 71 normal to the ab plane, with a harmonic mean of 4.23. Their band comes within 0.02 eV of that edge at the zone-boundary point k = (0, 0.5, 0), where the gap counts as direct. Their density-of-states mass, with all bands and valleys, is 4.14 mₑ. At the edge's own wavevector, the next band lies 0.11 eV higher. Among the states within 0.1 eV of the edge, that vertical distance falls to about 0.03 eV.", "Holes, whose edge lies at the zone-boundary point k = (0, 0.5, 0): 4.75 mₑ at 4° from [1−10], 14.2 at 11° from the normal to the ab plane and 55 at 11° from [110], with a harmonic mean of 10.0. Their density-of-states mass, with all bands and valleys, is 9.07 mₑ. At the edge's own wavevector, the next band lies 0.12 eV lower. Among the states within 0.1 eV of the edge, that vertical distance falls to about 0.05 eV."], "on_the_method": {"known_error": "We have no test on crystals of molecules or on bands as narrow as its electrons' and holes', whose masses depend strongly on the functional, and whose real carriers often hop as small polarons."}}, "run_times": {"this_property": ["r²SCAN+rVV10 single point with band energies, 6 runs (68 atoms, 24 k-points): from 8 s (bands at 1 k-point) to 53 s (bands at 320 k-points) on 16 vCPUs (AMD EPYC), summing to 2.7 min.", "BoltzTraP2, band interpolation and Boltzmann transport (68 atoms, 5 bands, 322 irreducible k-points): 4 s on 4 vCPUs (Intel Xeon).", "Together these used 44 vCPU-minutes."]}}